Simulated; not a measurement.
{"formula": "CaAu3Al7", "space_group": "R-3c", "property": "shifts of the vibrations at Γ with pressure", "method": {"name": "harmonic modes at Γ, from force constants by perturbation theory in r²SCAN, in cells with 2% less and more volume, with the shape and atoms relaxed", "program": "The DFT code, with our own scripts for the modes and their slopes", "known_error": "In our only test on a metal, Sb, the slope was nearly twice the measured one, while in 14 insulators without moments, half of 62 measured slopes, all under 10 cm⁻¹ per GPa, were met within 0.4."}, "notes": ["A Grüneisen parameter is −d ln ν/d ln V, and a slope is that times the frequency over the bulk modulus, both at zero pressure and 0 K.", "In our tests, two codes' Grüneisen parameters differed by up to 0.15 for lines above 170 cm⁻¹, and mostly by up to 0.4 for those from 90 to 150, and none under 90 was compared. For a line near 90 cm⁻¹ that pressure softens fast, they were −5.9 and −4.4.", "In our tests on 20 non-magnetic metals in r²SCAN, 1.5 times the k-points along each axis changed the highest line's Grüneisen parameter by 3% or less in 18, and by 10 and 14% in the other two.", "The k-points can move a metal's low modes far: in our tests a denser mesh raised one by half in one metal, and made a large imaginary one real in another.", "The values leave out spin–orbit coupling."], "caution": "Some of these results are doubtful; see the notes after them.", "values": {"highest_mode_slope_cm-1_per_GPa": 6.6, "highest_mode_gruneisen_parameter": 1.9, "least_gruneisen_parameter_of_modes_from_50_cm-1": 0.2, "modes": [{"frequency_cm-1": 76, "symmetry": "Eg", "allowed_in": "Raman", "gruneisen_parameter": 0.8, "slope_cm-1_per_GPa": 0.6, "kinetic_energy_and_motion": "Au 97%"}, {"frequency_cm-1": 87, "symmetry": "Eu", "allowed_in": "infrared", "gruneisen_parameter": 1.7, "slope_cm-1_per_GPa": 1.4, "kinetic_energy_and_motion": "Au 91%"}, {"frequency_cm-1": 87, "symmetry": "A2g", "allowed_in": "neither Raman nor infrared", "gruneisen_parameter": 0.5, "slope_cm-1_per_GPa": 0.4, "kinetic_energy_and_motion": "Au 94%"}, {"frequency_cm-1": 90, "symmetry": "A2u", "allowed_in": "infrared", "gruneisen_parameter": 1.6, "slope_cm-1_per_GPa": 1.5, "kinetic_energy_and_motion": "Au 96%"}, {"frequency_cm-1": 91, "symmetry": "Eg", "allowed_in": "Raman", "gruneisen_parameter": 1.7, "slope_cm-1_per_GPa": 1.5, "kinetic_energy_and_motion": "Au 93%"}, {"frequency_cm-1": 94, "symmetry": "A1g", "allowed_in": "Raman", "gruneisen_parameter": 2.3, "slope_cm-1_per_GPa": 2.1, "kinetic_energy_and_motion": "Au 96%"}, {"frequency_cm-1": 94, "symmetry": "Eu", "allowed_in": "infrared", "gruneisen_parameter": 1.4, "slope_cm-1_per_GPa": 1.3, "kinetic_energy_and_motion": "Au 95%"}, {"frequency_cm-1": 99, "symmetry": "A1u", "allowed_in": "neither Raman nor infrared", "gruneisen_parameter": 2.1, "slope_cm-1_per_GPa": 2.1, "kinetic_energy_and_motion": "Au 90%"}, {"frequency_cm-1": 106, "symmetry": "Eg", "allowed_in": "Raman", "gruneisen_parameter": 1.8, "slope_cm-1_per_GPa": 1.9, "kinetic_energy_and_motion": "Au 91%"}, {"frequency_cm-1": 125, "symmetry": "A2g", "allowed_in": "neither Raman nor infrared", "gruneisen_parameter": 2.1, "slope_cm-1_per_GPa": 2.6, "kinetic_energy_and_motion": "Au 99%"}, {"frequency_cm-1": 129, "symmetry": "Eg", "allowed_in": "Raman", "gruneisen_parameter": 0.2, "slope_cm-1_per_GPa": 0.3, "kinetic_energy_and_motion": "Al 99%"}, {"frequency_cm-1": 138, "symmetry": "Eu", "allowed_in": "infrared", "gruneisen_parameter": 0.8, "slope_cm-1_per_GPa": 1.0, "kinetic_energy_and_motion": "Al 70%, Au 17%"}, {"frequency_cm-1": 157, "symmetry": "Eu", "allowed_in": "infrared", "gruneisen_parameter": 1.8, "slope_cm-1_per_GPa": 2.8, "kinetic_energy_and_motion": "Al 50%, Ca 48%"}, {"frequency_cm-1": 162, "symmetry": "A2u", "allowed_in": "infrared", "gruneisen_parameter": 1.4, "slope_cm-1_per_GPa": 2.3, "kinetic_energy_and_motion": "Al 60%, Ca 20%, Au 20%"}, {"frequency_cm-1": 164, "symmetry": "A2g", "allowed_in": "neither Raman nor infrared", "gruneisen_parameter": 0.9, "slope_cm-1_per_GPa": 1.5, "kinetic_energy_and_motion": "Al 95%"}, {"frequency_cm-1": 172, "symmetry": "A1u", "allowed_in": "neither Raman nor infrared", "gruneisen_parameter": 1.68, "slope_cm-1_per_GPa": 2.9, "kinetic_energy_and_motion": "Ca 93%"}, {"frequency_cm-1": 172, "symmetry": "Eu", "allowed_in": "infrared", "gruneisen_parameter": 2.02, "slope_cm-1_per_GPa": 3.5, "kinetic_energy_and_motion": "Ca 67%, Al 33%"}, {"frequency_cm-1": 176, "symmetry": "Eg", "allowed_in": "Raman", "gruneisen_parameter": 1.59, "slope_cm-1_per_GPa": 2.8, "kinetic_energy_and_motion": "Al 94%"}, {"frequency_cm-1": 178, "symmetry": "A2u", "allowed_in": "infrared", "gruneisen_parameter": 1.26, "slope_cm-1_per_GPa": 2.2, "kinetic_energy_and_motion": "Ca 68%, Al 30%"}, {"frequency_cm-1": 185, "symmetry": "Eu", "allowed_in": "infrared", "gruneisen_parameter": 2.06, "slope_cm-1_per_GPa": 3.8, "kinetic_energy_and_motion": "Ca 51%, Al 43%"}, {"frequency_cm-1": 216, "symmetry": "A1u", "allowed_in": "neither Raman nor infrared", "gruneisen_parameter": 2.46, "slope_cm-1_per_GPa": 5.3, "kinetic_energy_and_motion": "Al 91%"}, {"frequency_cm-1": 216, "symmetry": "A1g", "allowed_in": "Raman", "gruneisen_parameter": 2.24, "slope_cm-1_per_GPa": 4.8, "kinetic_energy_and_motion": "Al 100%"}, {"frequency_cm-1": 219, "symmetry": "A2u", "allowed_in": "infrared", "gruneisen_parameter": 2.28, "slope_cm-1_per_GPa": 5.0, "kinetic_energy_and_motion": "Al 97%"}, {"frequency_cm-1": 236, "symmetry": "Eg", "allowed_in": "Raman", "gruneisen_parameter": 2.08, "slope_cm-1_per_GPa": 4.9, "kinetic_energy_and_motion": "Al 97%"}, {"frequency_cm-1": 237, "symmetry": "Eu", "allowed_in": "infrared", "gruneisen_parameter": 2.12, "slope_cm-1_per_GPa": 5.0, "kinetic_energy_and_motion": "Al 92%"}, {"frequency_cm-1": 246, "symmetry": "A2g", "allowed_in": "neither Raman nor infrared", "gruneisen_parameter": 2.17, "slope_cm-1_per_GPa": 5.3, "kinetic_energy_and_motion": "Al 99%"}, {"frequency_cm-1": 257, "symmetry": "Eu", "allowed_in": "infrared", "gruneisen_parameter": 1.96, "slope_cm-1_per_GPa": 5.0, "kinetic_energy_and_motion": "Al 98%"}, {"frequency_cm-1": 264, "symmetry": "Eg", "allowed_in": "Raman", "gruneisen_parameter": 1.78, "slope_cm-1_per_GPa": 4.7, "kinetic_energy_and_motion": "Al 97%"}, {"frequency_cm-1": 266, "symmetry": "A1g", "allowed_in": "Raman", "gruneisen_parameter": 1.24, "slope_cm-1_per_GPa": 3.3, "kinetic_energy_and_motion": "Al 100%"}, {"frequency_cm-1": 268, "symmetry": "Eg", "allowed_in": "Raman", "gruneisen_parameter": 1.91, "slope_cm-1_per_GPa": 5.1, "kinetic_energy_and_motion": "Al 97%"}, {"frequency_cm-1": 272, "symmetry": "A1u", "allowed_in": "neither Raman nor infrared", "gruneisen_parameter": 1.13, "slope_cm-1_per_GPa": 3.1, "kinetic_energy_and_motion": "Al 99%"}, {"frequency_cm-1": 273, "symmetry": "A2u", "allowed_in": "infrared", "gruneisen_parameter": 0.7, "slope_cm-1_per_GPa": 1.9, "kinetic_energy_and_motion": "Al 99%"}, {"frequency_cm-1": 276, "symmetry": "A2g", "allowed_in": "neither Raman nor infrared", "gruneisen_parameter": 0.68, "slope_cm-1_per_GPa": 1.9, "kinetic_energy_and_motion": "Al 100%"}, {"frequency_cm-1": 286, "symmetry": "Eu", "allowed_in": "infrared", "gruneisen_parameter": 1.76, "slope_cm-1_per_GPa": 5.0, "kinetic_energy_and_motion": "Al 89%"}, {"frequency_cm-1": 294, "symmetry": "Eu", "allowed_in": "infrared", "gruneisen_parameter": 1.84, "slope_cm-1_per_GPa": 5.4, "kinetic_energy_and_motion": "Al 96%"}, {"frequency_cm-1": 296, "symmetry": "A1u", "allowed_in": "neither Raman nor infrared", "gruneisen_parameter": 1.85, "slope_cm-1_per_GPa": 5.5, "kinetic_energy_and_motion": "Al 94%"}, {"frequency_cm-1": 299, "symmetry": "A2u", "allowed_in": "infrared", "gruneisen_parameter": 1.54, "slope_cm-1_per_GPa": 4.6, "kinetic_energy_and_motion": "Al 86%"}, {"frequency_cm-1": 305, "symmetry": "Eu", "allowed_in": "infrared", "gruneisen_parameter": 1.88, "slope_cm-1_per_GPa": 5.7, "kinetic_energy_and_motion": "Al 92%"}, {"frequency_cm-1": 314, "symmetry": "A2g", "allowed_in": "neither Raman nor infrared", "gruneisen_parameter": 1.7, "slope_cm-1_per_GPa": 5.3, "kinetic_energy_and_motion": "Al 99%"}, {"frequency_cm-1": 324, "symmetry": "A1g", "allowed_in": "Raman", "gruneisen_parameter": 2.03, "slope_cm-1_per_GPa": 6.5, "kinetic_energy_and_motion": "Al 96%"}, {"frequency_cm-1": 334, "symmetry": "Eg", "allowed_in": "Raman", "gruneisen_parameter": 1.86, "slope_cm-1_per_GPa": 6.2, "kinetic_energy_and_motion": "Al 98%"}, {"frequency_cm-1": 351, "symmetry": "Eg", "allowed_in": "Raman", "gruneisen_parameter": 1.9, "slope_cm-1_per_GPa": 6.6, "kinetic_energy_and_motion": "Al 98%"}], "bulk_modulus_GPa": 100, "percent_change_of_axes_for_1_percent_of_volume": {"a": 0.38, "c": 0.24}}, "structure": {"cell": {"a": 8.05, "c": 21.233}, "sites": [["Ca", "6b", 0, 0, 0], ["Au", "18e", 0.3254, 0, 0.25], ["Al", "6a", 0, 0, 0.25], ["Al", "36f", 0.0098, 0.2048, 0.1377]], "relaxed_in": "r²SCAN", "starting_structure": "a calculated one from the Materials Cloud three-dimensional crystals database, as copied in the data set Massive Atomic Diversity"}, "ground_state": {"method": "r²SCAN", "program": "dft", "energy_above_hull_meV_per_atom": 13, "magnetic_order": "none"}, "notes_on_the_results": {"notes": ["If it's really a metal, free electrons largely hide the infrared lines.", "A separate calculation of its harmonic spectrum, by frozen waves, found no imaginary mode at its own wavevectors."]}, "run_times": {"this_property": ["r²SCAN relaxation in a fixed cell, 5 runs (22 atoms, 6×6×6 k-mesh): from 13 s (1 step) to 21 s (3 steps) on 16 vCPUs (AMD EPYC), summing to 87 s.", "r²SCAN DFPT Γ-point phonons with their ground state, 3 runs (22 atoms, 6×6×6 k-mesh): 26 to 30 min each on 16 vCPUs (AMD EPYC), summing to 82 min.", "Together these used 22 vCPU-hours."]}}